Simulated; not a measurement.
{"formula": "Mg6PdSb2", "space_group": "P-62m", "property": "Bader charges", "method": {"name": "r²SCAN, with Bader's analysis of the density", "program": "our DFT code", "known_error": "In our tests on over 100 crystals, our DFT code's and VASP's mean charges of an element differed by 0.01 e in the median, and by about 0.3 e at most, in perchlorates, where our DFT code's match a calculation with all the electrons."}, "notes": ["A Bader charge is not an oxidation state: in a salt it's usually smaller, and in an alloy it also counts how the atoms share the space.", "Our own script averages the atoms' charges, and gives any maximum of the density on a bond between two like atoms of a non-metal or metalloid to those atoms.", "Electrons between the atoms, as in an electride, count as an atom's unless the density has a maximum there.", "The values leave out spin–orbit coupling."], "values": {"mean_charges_e": {"Mg": 1.5, "Pd": -4.02, "Sb": -2.5}, "mean_basin_volumes_Å3": {"Mg": 7.6, "Pd": 51.0, "Sb": 50.5}}, "structure": {"cell": {"a": 7.417, "c": 4.144}, "sites": [["Mg", "3f", 0.3768, 0, 0], ["Mg", "3g", 0.7618, 0, 0.5], ["Pd", "1a", 0, 0, 0], ["Sb", "2d", "1/3", "2/3", 0.5]], "relaxed_in": "r²SCAN", "starting_structure": "a calculated one from the Alexandria database"}, "ground_state": {"method": "r²SCAN", "program": "our DFT code", "energy_above_hull_meV_per_atom": 44, "magnetic_order": "none"}, "run_times": {"this_property": ["Our DFT code, r²SCAN single point with Bader charges (9 atoms, 588 k-points): 26 s on 4 vCPUs (AMD EPYC)."]}}